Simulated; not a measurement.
{"formula": "In2O3", "space_group": "Ia-3", "property": "a dopant's or impurity's charge states, levels and formation energy", "of": {"defect": "interstitial As"}, "series": ["Guests between the atoms in In2O3 (Ia-3)", "As between the atoms in different crystals"], "results": {"r²SCAN": {"method": {"name": "r²SCAN supercell at one k-point, searched from several starting structures in PBEsol, with more supplied afterwards, corrected for its size, and set against HSE06's band edges, with the energies of the states that are stable or nearly so from a larger supercell of 160 atoms", "program": "VASP 6.6.1 for the supercells and the alignment of the band edges, and our DFT code for the host's permittivities, gap in HSE06 and competing phases, with our own scripts for the search, the relaxations and the size correction", "known_error": "As it's run here, against 10 measured levels of interstitials (all in Si or Ge), this method was 0.08 eV off on average, or 7% of the gap (18% at worst), where guessing mid-gap is 27% off. Any that it didn't find in the gap (2) count as at its edge. That passed our mark. The tests of the method as it's run here weren't blind: the calculation, and our rules for which values count, were refined after results on those cases had been seen, though nothing was fitted to them. Formation energies were checked only for 8 interstitial 3d metals in Si, and were 0.43 eV (16%) from measured ones on average, and mostly too low.", "formation_energies": "They are VASP's, all lowered by 0.17 eV, which is our DFT code's difference from it on single points at a charge of +3, each with its own elements. That is because VASP's PAW files here are lighter. At a charge of +5 the shifted energy still lies about 0.10 eV above our DFT code's."}, "values": {"host_band_gap_in_HSE06_eV": 2.6, "stable_charges": [5, 3, 2, 1, 0], "transition_levels": [{"charges": "+5/+3", "above_valence_band_eV": 1.07, "below_conduction_band_eV": 1.54}, {"charges": "+3/+2", "rests_on": "a hydrogen-like model with r²SCAN's band mass", "above_valence_band_eV": 2.38, "below_conduction_band_eV": 0.23, "kind": "shallow donor"}, {"charges": "+2/+1", "rests_on": "a hydrogen-like model with r²SCAN's band mass", "above_valence_band_eV": 2.5, "below_conduction_band_eV": 0.1, "kind": "shallow donor"}, {"charges": "+1/0", "rests_on": "a hydrogen-like model with r²SCAN's band mass", "above_valence_band_eV": 2.58, "below_conduction_band_eV": 0.03, "kind": "shallow donor"}], "formation_energy_with_fermi_level_at_valence_band_top_eV": {"+5": -5.4, "+4": -3.64, "+3": -3.26, "+2": -0.88, "+1": 1.62, "0": 4.2}, "formation_energy_with_fermi_level_in_mid_gap_eV": 0.65, "growth_for_these_energies": {"favours_the_defect": "most", "chemical_potentials_from_elements_at_0_K_eV": {"As": 0.0}, "in_equilibrium_with": ["elemental As"]}}, "bader_charges": {"method": "Bader's partition of r²SCAN's density in our DFT code, on VASP's structures and spins, in units of e. They are usually much smaller than formal charges.", "by_the_cell's_charge": {"+5": {"guest": 2.77, "nearest_neighbours": [{"element": "O", "count": 5, "mean_charge": -1.24, "in_the_perfect_crystal": -1.3}]}, "+3": {"guest": 1.68, "nearest_neighbours": [{"element": "O", "count": 3, "mean_charge": -1.27, "in_the_perfect_crystal": -1.3}]}}}, "second_code": {"method": "Our DFT code repeated the stable states in r²SCAN as single points on VASP's structures and spins, with its own PAW files and its own energies of the elements. It then searched each for a lower electronic state, with the spin free and the atoms held. The structures, the band edges, any change in a larger supercell and any hydrogen-like estimate are taken from the first calculation, so those aren't checked.", "levels_above_valence_band": {"(+5/+3)": {"VASP_eV": 1.07, "dft_eV": 1.12, "difference_as_percent_of_the_gap": 1.9}}, "formation_energy_from_the_elements_in_mid_gap": {"dft_eV": 0.65, "difference_as_percent": -20.6}, "search_by_charge": {"+5": "It found no state more than 0.05 eV lower.", "+3": "It found no state more than 0.05 eV lower."}}}, "HSE06": {"method": {"name": "HSE06 supercell at one k-point, with the atoms relaxed from where r²SCAN left them after a search in PBEsol, and from the structures that were supplied afterwards, and corrected for its size, with r²SCAN's changes of energy in a larger supercell of 160 atoms", "program": "Our DFT code, after the semilocal runs in VASP 6.6.1, with our own scripts for the search, the relaxations and the size correction", "known_error": "As it's run here, against 9 measured levels of interstitials (all in Si or Ge), this method was 0.13 eV off on average, or 12% of the gap (28% at worst), where guessing mid-gap is 26% off. Any that it didn't find in the gap (2) count as at its edge. That missed our pass mark, since it lacked over a fifth of the levels. It gave no value for 1 more. The tests of the method as it's run here weren't blind: the calculation, and our rules for which values count, were refined after results on those cases had been seen, though nothing was fitted to them."}, "values": {"host_band_gap_eV": 2.61, "stable_charges": [5, 3, 2, 1, 0], "transition_levels": [{"charges": "+5/+3", "above_valence_band_eV": 1.22, "below_conduction_band_eV": 1.38}, {"charges": "+3/+2", "rests_on": "a hydrogen-like model with r²SCAN's band mass", "above_valence_band_eV": 2.38, "below_conduction_band_eV": 0.23, "kind": "shallow donor"}, {"charges": "+2/+1", "rests_on": "a hydrogen-like model with r²SCAN's band mass", "above_valence_band_eV": 2.51, "below_conduction_band_eV": 0.1, "kind": "shallow donor"}, {"charges": "+1/0", "rests_on": "a hydrogen-like model with r²SCAN's band mass", "above_valence_band_eV": 2.58, "below_conduction_band_eV": 0.03, "kind": "shallow donor"}]}}, "DD-RSH-CAM": {"method": {"name": "DD-RSH-CAM supercell at one k-point, with the atoms relaxed from where r²SCAN left them after a search in PBEsol, and from the structures that were supplied afterwards, and corrected for its size, with r²SCAN's changes of energy in a larger supercell of 160 atoms", "program": "Our DFT code, after the semilocal runs in VASP 6.6.1, with our own scripts for the search, the relaxations and the size correction", "known_error": "As it's run here, against 9 measured levels of interstitials (all in Si or Ge), this method was 0.23 eV off on average, or 20% of the gap (54% at worst), and mostly too high, where guessing mid-gap is 26% off. Any that it didn't find in the gap (2) count as at its edge. That missed our pass mark, since it lacked over a fifth of the levels. It gave no value for 1 more. The tests of the method as it's run here weren't blind: the calculation, and our rules for which values count, were refined after results on those cases had been seen, though nothing was fitted to them."}, "values": {"host_band_gap_eV": 3.68, "stable_charges": [5, 3, 2, 1, 0], "transition_levels": [{"charges": "+5/+3", "above_valence_band_eV": 2.21, "below_conduction_band_eV": 1.47}, {"charges": "+3/+2", "rests_on": "a hydrogen-like model with r²SCAN's band mass", "above_valence_band_eV": 3.45, "below_conduction_band_eV": 0.23, "kind": "shallow donor"}, {"charges": "+2/+1", "rests_on": "a hydrogen-like model with r²SCAN's band mass", "above_valence_band_eV": 3.58, "below_conduction_band_eV": 0.1, "kind": "shallow donor"}, {"charges": "+1/0", "rests_on": "a hydrogen-like model with r²SCAN's band mass", "above_valence_band_eV": 3.65, "below_conduction_band_eV": 0.03, "kind": "shallow donor"}]}}}, "formation_energy_from_the_elements_in_mid_gap": {"about": "The guest comes from its element at 0 K, and any atom that it replaces returns to its own, so no compound limits their chemical potentials. The Fermi level is in the middle of HSE06's gap, and each method has its own lowest charge there. The elements have r²SCAN's structures and magnetic orders in each method, but for weak moments and moves worth under 0.05 eV, and any change that r²SCAN found in a larger supercell is added in each. Unless it's noted otherwise, the r²SCAN and rev-vdW-DF2 values are VASP's, shifted by our DFT code's difference from it on single points in r²SCAN. The HSE06 value comes from the same code and supercells as its levels, with no dispersion forces. The rev-vdW-DF2 value comes from single points in VASP on r²SCAN's structures and spins, at each charge within 0.5 eV of the lowest in r²SCAN. HSE06's and rev-vdW-DF2's formation energies haven't been checked against measurements.", "r²SCAN": {"program": "VASP, shifted towards our DFT code", "charge": 3, "energy_eV": 0.65}, "HSE06": {"program": "our DFT code", "charge": 3, "energy_eV": 0.59, "by_charge_with_fermi_level_at_valence_band_top_eV": {"+5": -5.77, "+3": -3.32}}, "rev-vdW-DF2": {"program": "VASP, shifted towards our DFT code", "charge": 3, "energy_eV": 0.55}, "agreement": {"on_the_sign": "they agree", "spread_eV": 0.1, "spread_as_percent_of_the_mean_size": 17}}, "explaining_quantities": {"about": "These are for the first supercell, and the charges that came out stable, except those whose energy is only an estimate. Each functional relaxes from the last one's structure, and stops once it's predicted to gain under 8 meV more (16 in r²SCAN, after its first step), so distances may be a few hundredths of an Å off its own minimum, or still the last one's. One k-point can split bonds that should be equal, by as much as 6% for a soft centre in a narrow gap, and so a splitting of that size doesn't show a real distortion. A guest's move off its site may be false too. Orbitals are Kohn–Sham ones at the supercell's one k-point, which misses the band edges, and count from that functional's own valence-band top with no correction for the cell's charge, so they aren't transition levels. The nearest atoms needn't all be bonded.", "host_band_edges_on_r²SCAN's_structure_with_the_mean_potentials_aligned": {"r²SCAN": {"valence_band_top_eV": 0.0, "conduction_band_bottom_eV": 1.66}, "HSE06": {"valence_band_top_eV": -0.75, "conduction_band_bottom_eV": 1.85}}, "host_static_permittivity_in_r²SCAN_principal_values": [10.5, 10.5, 10.5], "r²SCAN": {"moments_and_shares": "within VASP's atomic spheres", "by_charge": {"+5": {"nearest_atoms_Å": {"O": [1.72, 1.78, 1.82, 1.83, 1.84]}, "largest_move_of_a_host_atom_Å": 1.7, "the_cell's_moment_μB": 0, "highest_filled_orbital": {"eV": -0.07, "percent_on_the_guest": 0}, "lowest_empty_orbital": {"eV": 2.13, "percent_on_the_guest": 2}}, "+3": {"nearest_atoms_Å": {"O": [1.82, 1.82, 1.82, 2.68]}, "largest_move_of_a_host_atom_Å": 0.93, "the_cell's_moment_μB": 0, "highest_filled_orbital": {"eV": 0.15, "percent_on_the_guest": 21}, "lowest_empty_orbital": {"eV": 2.46, "percent_on_the_guest": 2}}}}, "HSE06": {"moments_and_shares": "Hirshfeld's and Voronoi's, in our DFT code", "by_charge": {"+5": {"nearest_atoms_Å": {"O": [1.7, 1.75, 1.81, 1.82, 1.82]}, "largest_move_of_a_host_atom_Å": 1.69, "the_cell's_moment_μB": 0, "highest_filled_orbital": {"eV": -0.07, "percent_on_the_guest": 0}, "lowest_empty_orbital": {"eV": 3.14, "percent_on_the_guest": 1}}, "+3": {"nearest_atoms_Å": {"O": [1.79, 1.79, 1.79, 2.7]}, "largest_move_of_a_host_atom_Å": 0.91, "the_cell's_moment_μB": 0, "highest_filled_orbital": {"eV": 0.45, "percent_on_the_guest": 25}, "lowest_empty_orbital": {"eV": 3.45, "percent_on_the_guest": 2}}}}, "DD-RSH-CAM": {"moments_and_shares": "Hirshfeld's and Voronoi's, in our DFT code", "by_charge": {"+5": {"nearest_atoms_Å": {"O": [1.68, 1.73, 1.79, 1.8, 1.81]}, "largest_move_of_a_host_atom_Å": 1.66, "the_cell's_moment_μB": 0, "highest_filled_orbital": {"eV": -0.07, "percent_on_the_guest": 0}, "lowest_empty_orbital": {"eV": 4.26, "percent_on_the_guest": 1}}, "+3": {"nearest_atoms_Å": {"O": [1.76, 1.76, 1.76], "In": [2.72]}, "largest_move_of_a_host_atom_Å": 0.88, "the_cell's_moment_μB": 0, "highest_filled_orbital": {"eV": 0.71, "percent_on_the_guest": 29}, "lowest_empty_orbital": {"eV": 4.57, "percent_on_the_guest": 2}}}}}, "structure": {"host": {"relaxed_in": "r²SCAN", "relaxed_by": "our DFT code", "cell": {"a": 10.157}, "sites": [["In", "8a", 0, 0, 0], ["In", "24d", 0.2839, 0, 0.25], ["O", "48e", 0.0954, 0.1401, 0.6322]], "starting_structure": "a measured one from the Crystallography Open Database"}, "defect_in_r²SCAN": {"supercell_vectors_Å": [[0.0, 0.0, -10.157], [0.0, 10.157, 0.0], [10.157, 0.0, 0.0]], "the_16_nearest_atoms_from_the_guest_by_charge_Å": {"+5": [["O", -1.44, 0.67, 0.68], ["O", 1.55, 0.67, 0.54], ["O", 0.24, 1.08, -1.44], ["O", 0.21, -1.41, 1.15], ["O", -0.15, -1.31, -1.28], ["In", 1.74, -0.53, 2.36], ["In", -2.29, -1.35, -1.35], ["In", 1.3, 2.68, -0.44], ["In", 1.52, -2.7, -0.31], ["In", 1.1, -0.39, -3.0], ["O", -2.68, 0.65, -1.91], ["O", -2.73, -1.85, 0.65], ["In", -1.08, 2.08, 2.43], ["O", 0.18, 0.49, 3.36], ["O", -0.26, 3.31, 0.91], ["O", 2.58, -1.43, -1.8]], "+3": [["O", -1.8, 0.19, 0.15], ["O", 0.15, -1.8, 0.19], ["O", 0.19, 0.15, -1.8], ["O", -0.14, 2.66, 0.3], ["O", 0.31, -0.14, 2.66], ["O", 2.66, 0.31, -0.14], ["In", -1.07, 1.6, 1.97], ["In", 1.97, -1.07, 1.6], ["In", 1.6, 1.97, -1.07], ["In", -1.6, -1.6, -1.61], ["O", -0.06, -2.58, -2.5], ["O", -2.5, -0.06, -2.58], ["O", -2.58, -2.5, -0.06], ["In", -3.26, -1.08, 1.5], ["In", 1.5, -3.26, -1.09], ["In", -1.08, 1.5, -3.27]]}}}, "notes": {"on all the methods": ["Charges from +5 to −3 were calculated, in a supercell of 80 atoms whose images lie 10.2 Å apart. There, at one mean-value k-point, away from Γ, VASP relaxed 62 defect structures with PBEsol, and then, with r²SCAN, the best at each charge that the defect held. A relaxation stops, often at its first step in the second functional, once it is predicted to gain under 4 meV more in the first or 8 meV in the second (16 after its first step), and that gain is counted. One that runs out of steps may have up to 50 meV left. The size correction (after Kumagai and Oba) uses a static permittivity of 10.5. Of the structures in PBEsol, 24 began from random places, at charges of +5 and +3. Where PBEsol left other forms near the best there, the lowest few were relaxed in r²SCAN too. Last, five in PBEsol began from the best structure of a nearby charge. That stage found no clearly lower state that is counted. Since the first supercell's size can decide between close structures, one more of them, at a charge of +3, was relaxed in r²SCAN in a larger one too. No clearly lower state came of that. After all that, one more structure was supplied, since other runs of ours suggested a lower state or a further stable charge. At +5 there was one that we had reached by relaxations, at this charge or others, from a structure that a separate search of ours by DFT had found for the same defect in another supercell. That one was relaxed in r²SCAN in the first supercell and, if it was sound there, in the larger one, which decides. That lowered r²SCAN's own state by 0.98 eV at +5. Each form that we had reached so was also tried in PBEsol at any nearby charge where it seemed promising, and only the best were supplied.", "But for what was supplied, only its likeliest places and some random ones were calculated, so a lower one may have been missed.", "A guest that takes a host atom's site, and leaves that atom between the others, can count as this defect too, but the search often misses such forms. The values aren't compared with those of the two as separate defects, which may cost less.", "Only the nearest neighbours are listed, so longer bonds may be left out.", "Every value leaves out spin–orbit coupling, which in r²SCAN hardly changes the host's gap.", "The host was relaxed with its symmetry kept. On a coarser k-mesh that both codes took, VASP's gap with the supercell's PAW files differs from our DFT code's in HSE06 by +0.003 eV (+0.1%), and in DD-RSH-CAM by −0.003 eV (−0.1%).", "DD-RSH-CAM's share of exact exchange comes from the electronic permittivity in r²SCAN, and wasn't made self-consistent. Fitted to the screening in the random-phase approximation on r²SCAN's bands, its inverse range is 1.40 Å⁻¹.", "The search can still miss a lower structure. In 91 settled defects of a random sample, twelve further random starting structures at each charge that they held lowered the least energy at some Fermi level by over 0.1 eV in 11, in r²SCAN's first supercell. The median of those falls was 0.4 eV (17% of the gap), and the largest 1.9 eV. Counting unstable charges too, 27 of 424 states fell by over 0.1 eV. This record's values include no such further random structures.", "To scale any error here, 0.1 eV is 3.8% of this crystal's gap in HSE06. The tests and other runs of ours that the methods' notes cite mostly used earlier builds of the programs."], "on r²SCAN": ["Aligned by the mean electrostatic potential, HSE06's valence-band top lies 0.75 eV below r²SCAN's, and its conduction-band bottom 0.19 eV above r²SCAN's, whose gap is 1.66 eV with the supercell's settings. Unless it is said below, a deep level stays put while those edges move, so its depth changes by that edge's shift.", "With r²SCAN, VASP also relaxed the states that are stable or nearly so in a larger supercell, of 160 atoms whose images lie 14.4 Å apart, and corrected them likewise. That changed their energies by −0.10 eV at +5, −0.26 eV at +4 and +0.01 eV at +3. The results include those changes, while the structures are the first cell's. Any other charge takes the change of the nearest one that was repeated. Counting from the valence-band top, the first cell alone gave (+5/+3) at 1.01 eV; (+3/+2) shallow, about 0.23 eV from the conduction-band bottom by a hydrogen-like model; (+2/+1) shallow, about 0.1 eV from the conduction-band bottom by a hydrogen-like model; (+1/0) shallow, about 0.026 eV from the conduction-band bottom by a hydrogen-like model.", "The level (+5/+3) takes more than one electron at once (negative U), and there the charge +4 lies 0.69 eV higher. The level (+3/+2) is shallow: no deeper state of its electron was found by a search that began in PBEsol, and a hydrogen-like model with a calculated band mass of 0.21 free-electron masses binds it by roughly 0.23 eV. The level (+2/+1) is shallow: no deeper state of its electron was found by a search that began in PBEsol, and a hydrogen-like model with a calculated band mass of 0.21 free-electron masses binds it by roughly 0.1 eV. The level (+1/0) is shallow: no deeper state of its electron was found by a search that began in PBEsol, and a hydrogen-like model with a calculated band mass of 0.21 free-electron masses binds it by roughly 0.026 eV.", "At a charge of +3, it has 3 O at 1.82 Å, and one In atom has moved 0.9 Å away from it. At a charge of +5, it has 5 O at 1.72 to 1.84 Å, and one In atom has moved 1.7 Å away from it.", "At a charge of +1 it or the atoms near it can rearrange, but the best such structure that was found misses being stable by 0.63 eV where it comes nearest: it has 2 O at 1.80 to 1.83 Å, and one In atom has moved 0.9 Å away from it.", "At a charge of +5 the correction for the cell's size is 4.4 eV. It takes the charge as a point, and hasn't been tested here at so high a charge, so what rests on that state is less sure than usual.", "With the Fermi level less than 1.09 eV above the valence-band top its energy is below zero, so it would form until it had pushed the Fermi level back.", "The size correction reaches 4.4 eV in the first supercell, so the energy at a charge of +5, +4 and +3 is less sure. HSE06 often makes so wide a gap too narrow, by a few tenths of an eV or, in the widest, by over 2 eV, so levels may lie further from one edge or both than is given, and one just inside the true gap may be missed. The edges' error also passes into the formation energies of charged states, and of those with a shallow or localised carrier.", "The chemical potentials rest on energies at 0 K in r²SCAN, by our DFT code, of the elements, the host and any competing phases, each relaxed within its symmetry and searched for lower magnetic states in small cells. Those phases were picked from lists of known and predicted crystals by earlier calculations and learned potentials' estimates, so one may have been missed. Unmeasured cells that seem to be only the host with a little of the guest weren't counted."], "on HSE06": ["Our DFT code then relaxed the perfect cell and six of the defect's structures in HSE06, on the same lattice. The perfect cell's atoms hardly moved. The valence-band top and the gap of 2.61 eV are HSE06's by our DFT code for the crystal's own cell, whose atoms were relaxed likewise, but on a k-mesh and with its symmetry kept. That hardly changed the gap.", "At each structure's end our DFT code searched for a lower electronic state, with the net spin free. The atoms were held in that search, so it can miss a state that is lower only once they have moved. For the states that count it found none more than 0.03 eV lower.", "Last, this hybrid relaxed the defect straight from each supplied structure. At +5 that gave the state that counts, whose gain on relaxing is from there.", "With r²SCAN, VASP also relaxed the states that are stable or nearly so in a larger supercell, of 160 atoms whose images lie 14.4 Å apart, and corrected them likewise. That changed their energies by −0.10 eV at +5, −0.26 eV at +4 and +0.01 eV at +3. HSE06 wasn't run in that cell, and its energies at those charges are given the same changes. Any other charge takes the change of the nearest one that was repeated.", "As the Fermi level rises through the gap, the defect's charge goes from +5 to +3, then +2, then +1, then 0. (+5/+3) lies 1.22 eV above the valence-band top and 1.38 eV below the conduction-band bottom. It takes more than one electron at once (negative U), and there the charge +4 lies 0.90 eV higher. (+3/+2) is shallow: no deeper state of its electron was found, and a hydrogen-like model with a calculated band mass of 0.21 free-electron masses binds it by roughly 0.23 eV. (+2/+1) is shallow: no deeper state of its electron was found, and a hydrogen-like model with a calculated band mass of 0.21 free-electron masses binds it by roughly 0.1 eV. (+1/0) is shallow: no deeper state of its electron was found, and a hydrogen-like model with a calculated band mass of 0.21 free-electron masses binds it by roughly 0.026 eV. No negative state was found to be stable in the gap.", "Counting from the valence-band top, the study from r²SCAN's energies, in the same gap, has (+5/+3) at 1.07 eV; (+3/+2) shallow, about 0.23 eV from the conduction-band bottom by a hydrogen-like model; (+2/+1) shallow, about 0.1 eV from the conduction-band bottom by a hydrogen-like model; (+1/0) shallow, about 0.026 eV from the conduction-band bottom by a hydrogen-like model.", "At a charge of +3, it has 3 O at 1.79 Å, and one In atom has moved 0.9 Å away from it. At a charge of +5, it has 5 O at 1.70 to 1.82 Å, and one In atom has moved 1.7 Å away from it.", "At a charge of +1 it can rearrange, but the best such structure that was found misses being stable by 0.64 eV where it comes nearest: it has 2 O at 1.77 to 1.80 Å, and one In atom has moved 0.9 Å away from it.", "In HSE06 some of the charge is in a band at a charge of +2, so that state is left out.", "The defect's own relaxation in HSE06 gained 0.06 eV at +5, 0.07 eV at +4, 0.05 eV at +3 and 0.06 eV at +1.", "At a charge of +5 the correction for the cell's size is 3.2 eV. It takes the charge as a point, and hasn't been tested here at so high a charge, so what rests on that state is less sure than usual.", "These further numbers aren't settled. A state at a charge of +2 isn't counted, since some of the charge is in a band. If it is counted, then by HSE06's own states, at +5, +4, +3, +2 and +1, (+3/+2) lies 0.12 eV inside the conduction band. The energy of so spread an electron depends on the cell. At its one k-point, the perfect crystal's lowest empty level lies 0.93 eV above the conduction-band bottom, and the electron gains up to 0.12 eV by exchange with itself.", "A shallow level's depth isn't the hybrid's own, since the model takes the mass and permittivity that the study in r²SCAN used. HSE06 often makes so wide a gap too narrow, by a few tenths of an eV or, in the widest, by over 2 eV, so levels may lie further from one edge or both than is given, and one just inside the true gap may be missed."], "on DD-RSH-CAM": ["Our DFT code then relaxed the perfect cell and six of the defect's structures in DD-RSH-CAM, on the same lattice. The perfect cell's atoms moved by up to 0.01 Å, which gained 0.03 eV, and the defect's structures were given the same moves beforehand. The valence-band top and the gap of 3.68 eV are DD-RSH-CAM's by our DFT code for the crystal's own cell, whose atoms were relaxed likewise, but on a k-mesh and with its symmetry kept. That hardly changed the gap. DD-RSH-CAM's share of exact exchange falls from 100% at short range to 23% at long range, which is the inverse of the crystal's electronic permittivity, and is half way between at 0.3 Å.", "At each structure's end our DFT code searched for a lower electronic state, with the net spin free. The atoms were held in that search, so it can miss a state that is lower only once they have moved. For the states that count it found none more than 0.03 eV lower.", "Last, this hybrid relaxed the defect straight from each supplied structure. At +5 that gave the state that counts, whose gain on relaxing is from there.", "With r²SCAN, VASP also relaxed the states that are stable or nearly so in a larger supercell, of 160 atoms whose images lie 14.4 Å apart, and corrected them likewise. That changed their energies by −0.10 eV at +5, −0.26 eV at +4 and +0.01 eV at +3. DD-RSH-CAM wasn't run in that cell, and its energies at those charges are given the same changes. Any other charge takes the change of the nearest one that was repeated.", "As the Fermi level rises through the gap, the defect's charge goes from +5 to +3, then +2, then +1, then 0. (+5/+3) lies 2.21 eV above the valence-band top and 1.47 eV below the conduction-band bottom. It takes more than one electron at once (negative U), and there the charge +4 lies 1.06 eV higher. (+3/+2) is shallow: no deeper state of its electron was found, and a hydrogen-like model with a calculated band mass of 0.21 free-electron masses binds it by roughly 0.23 eV. (+2/+1) is shallow: no deeper state of its electron was found, and a hydrogen-like model with a calculated band mass of 0.21 free-electron masses binds it by roughly 0.1 eV. (+1/0) is shallow: no deeper state of its electron was found, and a hydrogen-like model with a calculated band mass of 0.21 free-electron masses binds it by roughly 0.026 eV. No negative state was found to be stable in the gap.", "Counting from the valence-band top, the study from r²SCAN's energies, in HSE06's gap of 2.6 eV, has (+5/+3) at 1.07 eV; (+3/+2) shallow, about 0.23 eV from the conduction-band bottom by a hydrogen-like model; (+2/+1) shallow, about 0.1 eV from the conduction-band bottom by a hydrogen-like model; (+1/0) shallow, about 0.026 eV from the conduction-band bottom by a hydrogen-like model. That puts (+5/+3) 1.54 eV below HSE06's conduction-band bottom.", "At a charge of +3, it has 3 O at 1.76 Å, and one In atom has moved 0.9 Å away from it. At a charge of +5, it has 5 O at 1.68 to 1.81 Å, and one In atom has moved 1.7 Å away from it.", "At a charge of +1 it can rearrange, but the best such structure that was found misses being stable by 0.16 eV where it comes nearest: it has 2 O at 1.74 to 1.78 Å, and one In atom has moved 0.9 Å away from it.", "In DD-RSH-CAM some of the charge is in a band at a charge of +2, so that state is left out.", "The defect's own relaxation in DD-RSH-CAM gained 0.21 eV at +5, 0.24 eV at +4, 0.18 eV at +3 and 0.16 eV at +1.", "At a charge of +5 the correction for the cell's size is 3.2 eV. It takes the charge as a point, and hasn't been tested here at so high a charge, so what rests on that state is less sure than usual.", "These further numbers aren't settled. A state at a charge of +2 isn't counted, since some of the charge is in a band. If it is counted, then by DD-RSH-CAM's own states, at +5, +4, +3, +2 and +1, (+3/+2) lies 0.12 eV below the conduction-band bottom, and (+2/+1) lies 0.05 eV below the conduction-band bottom. The energy of so spread an electron depends on the cell. At its one k-point, the perfect crystal's lowest empty level lies 0.96 eV above the conduction-band bottom, and the electron gains up to 0.41 eV by exchange with itself.", "A shallow level's depth isn't the hybrid's own, since the model takes the mass and permittivity that the study in r²SCAN used. In our tests on oxides of Zn, Cd or main-group metals, DD-RSH-CAM's gap was usually wider than the measured one, in nine of them by 0.7 eV on average. So this gap may be too wide, and levels may lie nearer one edge or both than is given."]}, "run_times": ["HSE06 single point, with a search for lower states, in our DFT code (80 atoms): 14 s on one H100.", "HSE06 relaxation, with a search for lower states, in our DFT code, 5 runs (80 to 81 atoms): 13 to 31 s each on one H200.", "HSE06 band edges of the host in our DFT code (40 atoms): 54 s on 16 vCPUs (AMD EPYC).", "HSE06 relaxation of the host's own cell in our DFT code (40 atoms): 105 s on 8 vCPUs (AMD EPYC).", "HSE06 band edges of the host in our DFT code (40 atoms): 225 s on 8 vCPUs (Intel Xeon).", "HSE06 relaxation, with a search for lower states, in our DFT code, 2 runs (81 atoms): 16 to 24 s each on one H100.", "DD-RSH-CAM single point, with a search for lower states, in our DFT code (80 atoms): 454 s on 8 vCPUs (AMD EPYC).", "DD-RSH-CAM relaxation, with a search for lower states, in our DFT code (80 atoms): 398 s on 8 vCPUs (AMD EPYC).", "DD-RSH-CAM band edges of the host in our DFT code (40 atoms): 102 s on 16 vCPUs (AMD EPYC).", "DD-RSH-CAM relaxation of the host's own cell in our DFT code (40 atoms): 226 s on 8 vCPUs (Intel Xeon).", "DD-RSH-CAM band edges of the host in our DFT code (40 atoms): 318 s on 8 vCPUs (AMD EPYC).", "DD-RSH-CAM relaxation, with a search for lower states, in our DFT code, 5 runs (81 atoms): 25 to 57 s each on one H200.", "DD-RSH-CAM relaxation, with a search for lower states, in our DFT code (81 atoms): 45 s on one H100.", "HSE06 single point of a reference in our DFT code (2 atoms): 57 s on 8 vCPUs (AMD EPYC).", "r²SCAN single point, with a search for lower states, in our DFT code, 3 runs (80 to 81 atoms): 34 to 42 s each on 8 vCPUs (AMD EPYC).", "r²SCAN single point of a reference in our DFT code (2 atoms): 6 s on 8 vCPUs (AMD EPYC)."]}